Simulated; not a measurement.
{"formula": "Ac6WO12", "space_group": "R-3", "property": "effective masses", "method": {"name": "r²SCAN without spin–orbit coupling or phonons, as the bare bands' conductivity masses, averaged over each edge's carriers at 300 K", "program": "The DFT code and BoltzTraP2 26.3.1"}, "notes": ["A carrier's mass is the harmonic mean over directions.", "The distance to the next band is the least at one k-point, among the states within 0.1 eV of the edge.", "Spin–orbit coupling on its heavy atoms can change the masses markedly.", "Coordinates of k are in the reciprocal axes of the conventional cell.", "The remaining notes are on the crystal's structure and ground state.", "In a wide-gap oxide of Ti, V, Nb, Ta, Mo or W, the gap in r²SCAN is typically 0 to 15% below the measured edge of absorption, by our tests.", "With spin–orbit coupling a gap in r²SCAN is usually too narrow, so it needn't be nearer the real one than the gap without."], "caution": "Some of these results are doubtful; see the notes after them.", "structure": {"cell": {"a": 10.644, "c": 10.241}, "sites": [["Ac", "18f", 0.0494, 0.2557, 0.651], ["W", "3a", 0, 0, 0], ["O", "18f", 0.0391, 0.1699, 0.8961], ["O", "18f", 0.0401, 0.2287, 0.4061]], "relaxed_in": "r²SCAN", "starting_structure": "a calculated one from the Alexandria database"}, "values": {"electron_mass_mₑ": 7.6, "electron_masses_by_direction_mₑ": {"in the ab plane": 7.9, "along c": 7.0}, "electron_density_of_states_mass_mₑ": 12, "effective_density_of_conduction_states_at_300_K_per_cm3": 1e+21, "conduction_bottom_at": "near k = (0, 1, 0.15)", "distance_to_the_next_conduction_band_eV": 0.06, "hole_mass_mₑ": 5.9, "hole_masses_by_direction_mₑ": {"in the ab plane": 5.0, "along c": 9.6}, "hole_density_of_states_mass_mₑ": 14, "effective_density_of_valence_states_at_300_K_per_cm3": 1.3e+21, "valence_top_at": "near k = (0.46, −0.41, 0.03)", "distance_to_the_next_valence_band_eV": 0.0}, "ground_state": {"method": "r²SCAN", "program": "dft", "energy_above_hull_meV_per_atom": 11, "magnetic_order": "none"}, "notes_on_the_results": {"on_the_method": {"known_error": "We have no test on bands as narrow as its electrons' and holes', whose masses depend strongly on the functional, and whose real carriers often hop as small polarons."}}, "run_times": {"this_property": ["r²SCAN single point with band energies, 5 runs (19 atoms, 54 k-points): from 6 s (bands at 32 k-points) to 1.8 min (bands at 320 k-points) on 16 vCPUs, summing to 6.0 min.", "r²SCAN single point with band energies (19 atoms, 54 k-points, bands at 1 k-point): 47 s on 4 vCPUs (Intel Xeon).", "BoltzTraP2, band interpolation and Boltzmann transport (19 atoms, 10 bands, 490 irreducible k-points): 5 s on 4 vCPUs (Intel Xeon).", "Together these used 1.7 vCPU-hours."]}}